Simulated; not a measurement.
{"formula": "BeCdSi2P4", "space_group": "I-4", "property": "electronic permittivity and Born charges", "method": {"name": "HSE06 perturbation theory, with the ions held, on the structure from r²SCAN", "program": "dft", "known_error": "In our tests of HSE06 on 19 crystals without moments, the electronic permittivity was typically 2% from the measured one, and at worst 35% too low."}, "notes": ["Those differ slightly, which adds to the error of any difference between the runs, and can by itself fail a check.", "The indices and the reflectance, at normal incidence, hold well below the gap and above the vibrations, and the polarisability is by Clausius and Mossotti's relation. A single permittivity is a mean over directions, and the single index and the reflectance follow from the mean electronic permittivity. The principal indices are listed lowest first, and the birefringence is their spread.", "Tensors have x along a and y in the plane of a and b, and a Born tensor is that of the atom at its site's listed position, with a row for each direction of the field. An element's sites are numbered in the structure's order.", "The structure's stability wasn't tested in HSE06.", "The remaining notes are on the crystal's structure and ground state.", "The gap in r²SCAN is typically 20 to 30% too narrow, by our tests."], "caution": "Some of these results are doubtful; see the notes after them.", "values": {"electronic_permittivity": 8.85, "refractive_index": 2.97, "principal_refractive_indices": [2.967, 2.967, 2.991], "birefringence": 0.025, "reflectance_below_the_gap": 0.247, "electronic_polarisability_Å3_per_formula_unit": 26.1, "electronic_permittivity_tensor": [[8.8, 0, 0], [0, 8.8, 0], [0, 0, 8.95]], "born_charges_e": [{"site": "Be", "mean": 1.49, "tensor": [[1.69, -0.04, 0], [0.04, 1.69, 0], [0, 0, 1.09]]}, {"site": "Cd", "mean": 1.62, "tensor": [[1.65, 0.09, 0], [-0.09, 1.65, 0], [0, 0, 1.57]]}, {"site": "Si1", "mean": 2.29, "tensor": [[2.32, 0.04, 0], [-0.04, 2.32, 0], [0, 0, 2.24]]}, {"site": "Si2", "mean": 2.11, "tensor": [[1.9, -0.3, 0], [0.3, 1.9, 0], [0, 0, 2.53]]}, {"site": "P", "mean": -1.88, "tensor": [[-1.95, -0.07, -0.07], [-0.17, -1.83, 0.06], [-0.03, -0.05, -1.86]]}]}, "structure": {"cell": {"a": 5.376, "c": 10.466}, "sites": [["Be", "2a", 0, 0, 0], ["Cd", "2c", 0, 0.5, 0.25], ["Si", "2b", 0, 0, 0.5], ["Si", "2d", 0, 0.5, 0.75], ["P", "8g", 0.2257, 0.2668, 0.8856]], "relaxed_in": "r²SCAN", "starting_structure": "a calculated one from the Open Quantum Materials Database"}, "ground_state": {"method": "r²SCAN", "program": "dft", "energy_above_hull_meV_per_atom": 48, "magnetic_order": "none"}, "notes_on_the_results": {"notes": ["The field's k-mesh was a little too coarse. So HSE06's response is corrected by two thirds of the change that r²SCAN shows from that mesh to a converged one, since HSE06's electronic permittivity changed by about that share in our tests. Uncorrected, the mean electronic permittivity is 8.70."]}, "run_times": {"this_property": ["HSE06 single point (8 atoms, 32 k-points): 13 s on 16 vCPUs (AMD EPYC).", "HSE06 DFPT permittivity and Born charges with their ground state (8 atoms, 32 k-points): 4.6 min on 16 vCPUs (AMD EPYC).", "HSE06 DFPT permittivity and Born charges with their ground state (8 atoms, 128 k-points): 9.0 min on 32 vCPUs (AMD EPYC).", "r²SCAN DFPT permittivity and Born charges with their ground state (8 atoms, 32 k-points): 32 s on 4 vCPUs (AMD EPYC).", "r²SCAN DFPT permittivity and Born charges with their ground state (8 atoms, 128 k-points): 33 s on 16 vCPUs (AMD EPYC).", "r²SCAN DFPT permittivity and Born charges with their ground state (8 atoms, 5×5×5 k-mesh, further k-points of its own for the field's response): 13 s on 16 vCPUs (AMD EPYC).", "Together these used 6.3 vCPU-hours."]}}